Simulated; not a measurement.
{"formula": "LaMgSn", "space_group": "P6_3/mmc", "property": "electric field gradients and quadrupole couplings", "method": {"name": "r²SCAN", "program": "dft", "known_error": "In our tests on 74 crystals, none a known magnet or with a U, 83 quadrupole couplings lay typically 10% from the measured ones, but small ones can be far off, and in four salts with nearly degenerate d orbitals Fe's Mössbauer splittings were mostly 1.6 to 3 times too large."}, "notes": ["The gradients are for atoms at rest. Vzz is the tensor's principal value of largest size. A coupling is the size of eQVzz/h, for the isotope's tabulated quadrupole moment Q (Stone, IAEA, INDC(NDS)-0833, 2021).", "Spin–orbit coupling is left out, which can move the gradients at and beside Sn. In our tests it moved some heavy elements' by next to nothing, and Bi's in Bi₂Se₃ by over half."], "caution": "Some of these results are doubtful; see the notes after them.", "values": {"sites": {"La": {"Vzz_1e21_V_per_m2": -4.45, "asymmetry": 0.0, "Vzz_axis": "along c (towards a neighbouring La)", "isotope": "139La", "quadrupole_coupling_size_MHz": 22.2, "highest_NQR_line_MHz": 4.75}, "Mg": {"Vzz_1e21_V_per_m2": 1.9, "asymmetry": 0.0, "isotope": "25Mg", "quadrupole_coupling_size_MHz": 9.13, "highest_NQR_line_MHz": 2.74}, "Sn": {"Vzz_1e21_V_per_m2": 3.54, "asymmetry": 0.0}}}, "structure": {"cell": {"a": 4.984, "c": 7.768}, "sites": [["La", "2a", 0, 0, 0], ["Mg", "2c", "1/3", "2/3", 0.25], ["Sn", "2d", "1/3", "2/3", 0.75]], "relaxed_in": "r²SCAN", "starting_structure": "a calculated one from the Alexandria database"}, "ground_state": {"method": "r²SCAN", "program": "dft", "energy_above_hull_meV_per_atom": 39, "magnetic_order": "ferromagnetic", "kind_of_order_is_decided_in_this_method": false}, "notes_on_the_results": {"notes": ["The run for the nuclei lost most of the crystal's weak moments, so its values aren't those of the magnetic state.", "At Mg and Sn, a coarser mesh of k-points may change the gradient by up to a quarter, or by 0.04 × 10²¹ V/m² where it is small.", "The remaining notes are on the crystal's structure and ground state.", "The crystal lies 39 meV per atom above another structure of this formula, one built by analogy with a form of PrMgSn, in space group I4/mmm.", "The magnetic order is undecided, since the lowest states are too close to rank with confidence. DFT often gives a metal weak moments that the real one lacks, so this one's may not be real."]}, "run_times": {"this_property": ["r²SCAN single point with electric field gradients, 2 runs (6 atoms, spin-polarised): 23 s (1,352 k-points) and 37 s (3,179 k-points) on 16 vCPUs (AMD EPYC)."]}}